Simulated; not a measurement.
{"formula": "LaAg2InF8", "space_group": "P2/m", "property": "surface energy and band edges", "of": {"face": "(0 1 0)", "terminations": ["half a plane of AgF2, with InF2 at 1.75 Å beneath it as cut", "half a plane of AgF2, with LaF2 at 2.10 Å beneath it as cut"]}, "method": {"name": "r²SCAN on a slab", "program": "dft"}, "notes": ["The cut leaves half of one plane on each side, and a face that ends in a whole plane can have very different values.", "The cut breaks 8.8 Ag–F (2.45 to 2.60 Å), 4.4 In–F (2.17 Å) and 4.4 La–F (2.45 Å) bonds per nm², for the two new faces together.", "The slab's two sides differ, so its energy and stress are their means, and any pair of numbers is in the order of the terminations.", "The slab is bare and stoichiometric. A learned potential (PET-OMat) chose its cut and starting positions, from which r²SCAN relaxed it, with its middle held.", "The remaining notes are on the crystal's structure and ground state.", "r²SCAN puts Cu's and Ag's filled d levels too high, so such a compound's gap is typically 1 to 2 eV too narrow, and can close."], "caution": "Some of these results are doubtful; see the notes after them.", "structure": {"cell": {"a": 3.922, "b": 7.697, "c": 5.825, "beta": 91.8}, "sites": [["Ag", "2i", 0, 0.2724, 0], ["La", "1g", 0.5, 0, 0.5], ["In", "1h", 0.5, 0.5, 0.5], ["F", "2m", 0.0046, 0, 0.7367], ["F", "2n", 0.0265, 0.5, 0.2951], ["F", "4o", 0.4772, 0.2721, 0.7172]], "relaxed_in": "r²SCAN", "starting_structure": "a calculated one from the Alexandria database", "slab": {"atoms": 48, "thickness_A": 15.4, "surface_cell": {"a": 3.92, "b": 11.65, "gamma": 91.8}}}, "values": {"mean_surface_energy_J_per_m2": null, "ionisation_energy_eV": null, "electron_affinity_eV": null}, "ground_state": {"method": "r²SCAN", "program": "dft", "energy_above_hull_meV_per_atom": 71, "magnetic_order": "none"}, "notes_on_the_results": {"notes": ["More than 3.5 Å below the face, neighbouring atoms move 0.7 Å against each other as the slab relaxes, so it may no longer be a piece of this crystal. So its figures are unreliable, and none is given as a value."], "on_the_method": {"known_error": "None applies, since it gives no value."}}, "run_times": {"this_property": ["The learned potential PET-OMat, first guess at the structure, which DFT may not use (12 atoms): 6 s on 4 vCPUs (AMD EPYC).", "The learned potential PET-OMat, screening and relaxations of candidate slabs, 3 runs (at most 128 atoms): from 62 s (1 face) to 8.7 min (14 faces) on 16 vCPUs, summing to 12 min.", "r²SCAN relaxation in a fixed cell, 7 runs (cell with vacuum): from 32 s (48 atoms, 9 k-points, 10 steps) to 81 s (72 atoms, 9 k-points, 10 steps) on 16 vCPUs, summing to 5.6 min.", "r²SCAN single point, 8 runs (cell with vacuum): from 16 s (48 atoms, 9 k-points) to 41 s (72 atoms, 9 k-points) on 16 vCPUs (Intel Xeon), summing to 4.1 min.", "r²SCAN single point, 5 runs: from 12 s (12 atoms, 72 k-points) to 44 s (48 atoms, 4 k-points, cell with vacuum) on 4 vCPUs (Intel Xeon), summing to 2.3 min.", "r²SCAN single point with band energies, 3 runs (72 atoms, 9 k-points, bands at 16 k-points, cell with vacuum): 58 to 92 s each on 16 vCPUs (Intel Xeon), summing to 3.7 min.", "r²SCAN single point with band energies, 2 runs (12 atoms, bands at 1 k-point): 17 s (54 k-points) and 20 s (72 k-points) on 4 vCPUs (Intel Xeon).", "HSE06 single point with band energies (12 atoms, 72 k-points, bands at 2 k-points): 20 s on 16 vCPUs (Intel Xeon).", "HSE06 single point, 2 runs (48 atoms, 4 k-points, cell with vacuum): 91 s to 2.1 min each on 16 vCPUs (Intel Xeon).", "Together these used 8.1 vCPU-hours.", "These runs were for 4 cuts of its faces together."]}}